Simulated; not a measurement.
{"formula": "C5H4ClGeNOS", "space_group": "P2_1/c", "property": "relaxed structure and formation energy", "method": {"name": "r²SCAN+rVV10", "program": "dft", "known_error": "On molecular and organic crystals with hydrogen in our tests, none with a Hubbard U, it put 14 formation energies 0.1 eV per atom below their measured enthalpies, and made volumes 5% too small, on average. Its competing phases and elements may have used any of our builds. Put on one zero, their energies agreed within 0.13 meV per atom in nine of ten, but about one magnetic run in fifty ended in another state."}, "notes": ["The hull is built from a list of measured and predicted phases of these elements, in the same method. Most of those were relaxed by a learned potential and then loosely by DFT, which in a few left the potential's cell as it was.", "The formation energy leaves out zero-point energy, which matters with so much hydrogen.", "The cohesive energy is relative to free atoms, and not to free molecules.", "An organic compound can lie far above the hull and still keep, since its bonds change only over high barriers.", "The groups are judged by their atoms' distances, and leave out bonds to metals.", "A label such as H1 counts that element's sites, in the structure's order.", "Our list of phases has no other structure of this formula, so none was compared.", "In a crystal of molecules, the gap in r²SCAN+rVV10 was typically 35 to 45% narrower than by G₀W₀ in our tests."], "structure": {"cell": {"a": 6.45, "b": 12.908, "c": 9.099, "beta": 101.99}, "sites": [["N", "4e", 0.1855, 0.0316, 0.3228], ["H", "4e", 0.0976, 0.1045, 0.5009], ["H", "4e", 0.2938, 0.6803, 0.0963], ["H", "4e", 0.3729, 0.5577, 0.309], ["H", "4e", 0.4412, 0.2038, 0.5681], ["Ge", "4e", 0.0661, 0.1246, 0.8537], ["C", "4e", 0.2238, 0.098, 0.4399], ["C", "4e", 0.3261, 0.013, 0.2332], ["C", "4e", 0.4118, 0.1514, 0.4732], ["C", "4e", 0.4414, 0.6377, 0.1181], ["C", "4e", 0.4848, 0.5694, 0.2372], ["O", "4e", 0.0066, 0.014, 0.7068], ["S", "4e", 0.2645, 0.5771, 0.5915], ["Cl", "4e", 0.0628, 0.7461, 0.3273]], "relaxed_in": "r²SCAN+rVV10", "before_relaxation": {"source": "a measured one from the Crystallography Open Database", "space_group": "P2_1/c", "cell": {"a": 6.489, "b": 13.237, "c": 9.119, "beta": 102.61}, "sites": [["N", "4e", 0.1842, 0.0301, 0.322], ["H", "4e", 0.1202, 0.1038, 0.4963], ["H", "4e", 0.3258, 0.6749, 0.0982], ["H", "4e", 0.3909, 0.5636, 0.2949], ["H", "4e", 0.4327, 0.1927, 0.5543], ["Ge", "4e", 0.0711, 0.128, 0.8629], ["C", "4e", 0.2208, 0.0953, 0.4386], ["C", "4e", 0.3248, 0.0139, 0.2342], ["C", "4e", 0.4051, 0.1491, 0.4724], ["C", "4e", 0.45, 0.6373, 0.1177], ["C", "4e", 0.4889, 0.571, 0.235], ["O", "4e", 0.0063, 0.0165, 0.7079], ["S", "4e", 0.269, 0.575, 0.5911], ["Cl", "4e", 0.0667, 0.7459, 0.3278]]}}, "values": {"formation_energy_eV_per_atom": -0.158, "energy_above_hull_meV_per_atom": 391, "cohesive_energy_eV_per_atom": 4.73, "band_gap_eV": 2.96, "gap_is_direct": false, "least_direct_gap_eV": 3.07, "density_g_per_cm3": 2.1, "volume_Å3_per_atom": 13.23, "magnetic_order": "none", "covalent_groups_of_non_metals_per_formula_unit": {"C5H4NOS": 1}, "dimensions_of_bonding": 0, "is_polar": false, "nearest_neighbours_Å": {"H–C": 1.08, "N–C": 1.35, "N–O": 1.35, "C–S": 1.72, "Ge–O": 1.94, "Ge–Cl": 2.37}, "neighbours": {"N": "1 O at 1.35 Å and 2 C at 1.35 and 1.36 Å", "H1, H2, H3 and H4": "1 C at 1.08 Å", "Ge": "1 O at 1.94 Å, 1 S at 2.37 Å and 1 Cl at 2.37 Å [GeOSCl trigonal pyramid]", "C1": "1 H at 1.08 Å, 1 N at 1.35 Å and 1 C at 1.37 Å (N–C–C 120°)", "C2": "1 N at 1.36 Å, 1 C at 1.40 Å (N–C–C 117°) and 1 S at 1.72 Å", "C3, C4 and C5": "1 H at 1.08 Å and 2 C at 1.37 to 1.40 Å (C–C–C 119 to 121°)", "O": "1 N at 1.35 Å and 1 Ge at 1.94 Å (N–O–Ge 120°)", "S": "1 C at 1.72 Å and 1 Ge at 2.37 Å (C–S–Ge 95°)", "Cl": "1 Ge at 2.37 Å"}, "lowest_mixture_of_other_formulas": [{"formula": "NH4Cl", "space_group": "P-43m", "share_of_atoms": 0.429, "formation_energy_eV_per_atom": -0.706, "structure_is_from": "the Materials Project"}, {"formula": "C", "share_of_atoms": 0.357}, {"formula": "GeO2", "space_group": "P4_2/mnm", "share_of_atoms": 0.107, "formation_energy_eV_per_atom": -1.903, "structure_is_from": "the Materials Project"}, {"formula": "GeS2", "space_group": "I-42d", "share_of_atoms": 0.107, "formation_energy_eV_per_atom": -0.399, "structure_is_from": "the Materials Project"}], "energy_above_that_mixture_meV_per_atom": 391}, "measured": ["Measured at 100 K: a = 6.489 Å, b = 13.237 Å, c = 9.119 Å and β = 102.61° (Karwasara et al., Dalton Transactions, 2016; COD 7038864). The relaxed volume is 3.1% smaller. In the measured cell, the relaxed fractional coordinates put every atom but H within 0.10 Å of its measured place, and every H within 0.22 Å. A measured place of H is often rough, above all where it was found with X-rays, which hardly see H and put it too near the atom that it is bonded to. One Ge atom's nearest O in the measured crystal lies at 2.02 Å, and in the relaxed one those two lie 1.94 Å apart. Either the calculation or the measurement may be at fault, since published coordinates are often much less sure than the cell.", "Measured: volume 13.65 Å³/atom (100 K, diffraction)."], "notes_on_the_results": {"notes": ["DFT reaches this structure both by itself and after a learned potential has taken the relaxation's first steps. No distortion of lower symmetry was looked for, except any that an order of spins or orbitals brings, so the crystal may be unstable against one.", "The strongest bonds, judged by their lengths, form separate GeC₅ONH₄SCl groups, and the shortest contact between those is H–O at 2.38 Å. Between atoms other than H it is C–O at 3.22 Å.", "The formation energy is relative to N₂ molecules, H₂ molecules, diamond Ge, graphite, O₂ molecules, orthorhombic S₈ and Cl₂ molecules.", "The relaxed crystal is itself among the listed phases, and the Materials Project or the COD lists a sample in its space group.", "No moments survive from a start with parallel spins.", "The band gap is indirect, from a point near k = (0.5, 0.33, 0) to Γ. The least direct gap lies at a point near k = (0.5, 0.35, 0). Here k is in the reciprocal axes of the conventional cell."]}, "run_times": {"relaxation_and_ground_state": ["The learned potential PET-MAD, first guess at the structure, which DFT may not use (56 atoms): 15 s on 4 vCPUs (Intel Xeon).", "r²SCAN+rVV10 single point, 2 runs (56 atoms, 12 k-points, spin-polarised): 15 to 32 s each on 16 vCPUs (Intel Xeon).", "r²SCAN+rVV10 relaxation, 4 runs (56 atoms): from 22 s (12 k-points, 8 steps) to 67 s (12 k-points, 13 steps) on 16 vCPUs (Intel Xeon), summing to 2.6 min.", "r²SCAN+rVV10 single point with band energies, 3 runs (56 atoms, 12 k-points): from 21 s (bands at 29 k-points) to 40 s (bands at 44 k-points) on 16 vCPUs (Intel Xeon), summing to 99 s.", "Together these used 82 vCPU-minutes."]}}